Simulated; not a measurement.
{"formula": "C8H8Br4", "space_group": "P2_1/c", "property": "relaxed structure and formation energy", "method": {"name": "r²SCAN+rVV10", "program": "dft", "known_error": "On molecular and organic crystals with hydrogen in our tests, none with a Hubbard U, it put 14 formation energies 0.1 eV per atom below their measured enthalpies, and made volumes 5% too small, on average. Its competing phases and elements may have used any of our builds. Put on one zero, their energies agreed within 0.13 meV per atom in nine of ten, but about one magnetic run in fifty ended in another state."}, "notes": ["The hull is built from a list of measured and predicted phases of these elements, in the same method. Most of those were relaxed by a learned potential and then loosely by DFT, which in a few left the potential's cell as it was.", "The formation energy leaves out zero-point energy, which matters with so much hydrogen.", "The cohesive energy is relative to free atoms, and not to free molecules.", "An organic compound can lie far above the hull and still keep, since its bonds change only over high barriers.", "The groups are judged by their atoms' distances, and leave out bonds to metals.", "A label such as C1 counts that element's sites, in the structure's order.", "The formation energy is relative to graphite, H₂ molecules and solid Br₂.", "Our list of phases has no other structure of this formula, so none was compared.", "In a crystal of molecules, the gap in r²SCAN+rVV10 was typically 35 to 45% narrower than by G₀W₀ in our tests."], "structure": {"cell": {"a": 6.513, "b": 12.261, "c": 8.141, "beta": 127.42}, "sites": [["C", "4e", 0.0653, 0.1077, 0.4648], ["C", "4e", 0.2103, 0.5752, 0.1397], ["C", "4e", 0.2423, 0.0088, 0.523], ["C", "4e", 0.4089, 0.6193, 0.3173], ["H", "4e", 0.0839, 0.1633, 0.3702], ["H", "4e", 0.1326, 0.1515, 0.607], ["H", "4e", 0.1915, 0.5289, 0.8805], ["H", "4e", 0.4414, 0.037, 0.6111], ["Br", "4e", 0.2389, 0.0879, 0.0587], ["Br", "4e", 0.3727, 0.7228, 0.4713]], "relaxed_in": "r²SCAN+rVV10", "before_relaxation": {"source": "a measured one from the Crystallography Open Database", "space_group": "P2_1/c", "cell": {"a": 6.603, "b": 12.396, "c": 8.311, "beta": 128.01}, "sites": [["C", "4e", 0.0664, 0.106, 0.4657], ["C", "4e", 0.2099, 0.5745, 0.1393], ["C", "4e", 0.2393, 0.008, 0.5242], ["C", "4e", 0.4049, 0.6191, 0.3106], ["H", "4e", 0.0747, 0.1531, 0.3737], ["H", "4e", 0.1308, 0.1479, 0.5903], ["H", "4e", 0.1975, 0.5253, 0.8987], ["H", "4e", 0.4207, 0.032, 0.6091], ["Br", "4e", 0.2459, 0.088, 0.0628], ["Br", "4e", 0.3708, 0.7221, 0.4616]]}}, "values": {"formation_energy_eV_per_atom": 0.013, "energy_above_hull_meV_per_atom": 183, "cohesive_energy_eV_per_atom": 4.3, "band_gap_eV": 3.45, "gap_is_direct": false, "least_direct_gap_eV": 3.55, "density_g_per_cm3": 2.73, "volume_Å3_per_atom": 12.91, "magnetic_order": "none", "covalent_groups_of_non_metals_per_formula_unit": {"C8H8Br4": 1}, "dimensions_of_bonding": 0, "is_polar": false, "nearest_neighbours_Å": {"C–H": 1.09, "C–C": 1.34, "C–Br": 1.9}, "neighbours": {"C1 and C3": "2 H at 1.09 to 1.10 Å (107 to 108° apart) and 2 C at 1.50 to 1.54 Å (C–C–C 112°)", "C2": "3 C (1 at 1.34 and 2 at 1.50 Å)", "C4": "1 C at 1.34 Å and 2 Br at 1.90 Å", "H1, H2, H3 and H4": "1 C at 1.09 to 1.10 Å", "Br1 and Br2": "1 C at 1.90 Å"}, "lowest_mixture_of_other_formulas": [{"formula": "HBr", "space_group": "Cmc2_1", "share_of_atoms": 0.4, "formation_energy_eV_per_atom": -0.264, "structure_is_from": "the Materials Project"}, {"formula": "C", "share_of_atoms": 0.35}, {"formula": "CH4", "space_group": "I-43m", "share_of_atoms": 0.25, "formation_energy_eV_per_atom": -0.258, "structure_is_from": "the Materials Project"}], "energy_above_that_mixture_meV_per_atom": 183}, "measured": ["Measured at 173 K: a = 6.603 Å, b = 12.396 Å, c = 8.311 Å and β = 128.01° (Jones et al., Acta Crystallographica E, 2005; COD 2206137). The relaxed volume is 3.7% smaller. In the measured cell, the relaxed fractional coordinates put every atom but H within 0.08 Å of its measured place, and every H within 0.16 Å. A measured place of H is often rough, above all where it was found with X-rays, which hardly see H and put it too near the atom that it is bonded to.", "Measured: volume 13.40 Å³/atom (173 K, diffraction)."], "notes_on_the_results": {"notes": ["DFT reaches this structure both by itself and after a learned potential has taken the relaxation's first steps. No distortion of lower symmetry was looked for, except any that an order of spins or orbitals brings, so the crystal may be unstable against one.", "The strongest bonds, judged by their lengths, form separate C₈H₈Br₄ groups, and the shortest contact between those is H–H at 2.35 Å. Between atoms other than H it is C–Br at 3.30 Å.", "No moments survive from a start with parallel spins.", "The band gap is indirect, from Γ to the zone-boundary point k = (0, 0.5, 0.5). The least direct gap lies at Γ. Here k is in the reciprocal axes of the conventional cell."]}, "run_times": {"relaxation_and_ground_state": ["The learned potential PET-MAD, first guess at the structure, which DFT may not use (40 atoms): 25 s on 4 vCPUs (AMD EPYC).", "r²SCAN+rVV10 single point, 2 runs (40 atoms, 18 k-points, spin-polarised): 10 s each on 16 vCPUs (AMD EPYC).", "r²SCAN+rVV10 relaxation, 4 runs (40 atoms): from 10 s (12 k-points, 7 steps) to 20 s (18 k-points, 11 steps) on 16 vCPUs, summing to 56 s.", "r²SCAN+rVV10 single point with band energies, 4 runs (40 atoms, 18 k-points): from 6 s (bands at 23 k-points) to 12 s (bands at 69 k-points) on 16 vCPUs (AMD EPYC), summing to 37 s.", "Together these used 32 vCPU-minutes."]}}